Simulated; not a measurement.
{"series": "Knocking the modifier's own atom off bare Al(100), along the normal (12 in the cell, or 9.4 per nm²)", "what_changes": "the modifier, and with it the site", "about": "These values are gathered from the members' own records, and the series may have further members that aren't given here. A pair of members is compared in the methods that have both. The methods disagree on it if two put it in opposite orders, each by more than any stated margin, and it's otherwise too close to tell if one is within that margin. Signs are counted likewise. A percentage is null where the mean size is within the margin. Agreement between methods doesn't show that they're right.", "quantities": [{"quantity": "the least kick that takes it off, in eV", "methods_and_checks": ["Molecular dynamics in r²SCAN in VASP, on few k-points, with each threshold found to within 3%. Where surfaces are compared, each has one site, chosen for its few bonds to the host, and beside a foreign atom if any is. It needn't be the easiest site. A group's atoms all get the same velocity, and the threshold for a recoil of just one of them could be quite different. A sample was searched again in other functionals. Three thresholds in r²SCAN were checked against electron-beam damage. A threshold's largest part is the energy to free an atom, which was checked by 24 elements' cohesive energies, without zero-point or spin–orbit terms. In r²SCAN those are a mean of 0.36 eV (6%) off, and the differences between elements 0.51 eV (25%), of which 94% have the right sign. The three thresholds meet the marks that were set beforehand, but those differences miss theirs, of 20%, so a comparison between elemental solids is rough."], "members": [{"member": "added Cl: Cl from atom 86, with 1 bond to Al", "note": "Its own record lists doubts.", "r²SCAN": 6.38, "PBEsol": 6.41}, {"member": "added F: F from atom 85, with 1 bond to Al", "r²SCAN": 8.33, "PBEsol": 8.38, "RPBE": 7.85}], "agreement": {"margin": 0.3, "all methods": {"on_each_member's_sign": {"agree": 2, "disagree": 0}, "on_each_pair's_order": {"agree": 1, "disagree": 0}}, "PBEsol against r²SCAN": {"on_each_member's_sign": {"agree": 2, "disagree": 0}, "on_each_pair's_order": {"agree": 1, "disagree": 0}, "mean_difference": 0.04, "mean_absolute_difference_as_percent_of_the_mean_size": 0.5, "mean_absolute_difference_in_changes_between_members_as_percent_of_their_mean_size": 1.0}}}, {"quantity": "the frozen removal energy, in eV", "methods_and_checks": ["In VASP, on few k-points. The energy to take the kicked atoms far away with every atom frozen, theirs and the slab's, as single points on the r²SCAN structure. The slab and the free atoms are each neutral, and each the lowest that a few starting spins led to. The other methods start from r²SCAN's electronic states, and only rVV10 has long-range dispersion. Nothing relaxes, so it's more than a desorption energy. It can't be measured."], "members": [{"member": "added Cl: Cl from atom 86, with 1 bond to Al", "note": "Its own record lists doubts.", "r²SCAN": 4.98, "r²SCAN+rVV10": 5.05, "PBEsol": 5.09, "RPBE": 4.65}, {"member": "added F: F from atom 85, with 1 bond to Al", "r²SCAN": 7.16, "r²SCAN+rVV10": 7.18, "PBEsol": 7.35, "RPBE": 6.85}], "agreement": {"margin": 0.1, "all methods": {"on_each_member's_sign": {"agree": 2, "disagree": 0}, "on_each_pair's_order": {"agree": 1, "disagree": 0}}, "r²SCAN+rVV10 against r²SCAN": {"on_each_member's_sign": {"agree": 2, "disagree": 0}, "on_each_pair's_order": {"agree": 1, "disagree": 0}, "mean_difference": 0.045, "mean_absolute_difference_as_percent_of_the_mean_size": 0.7, "mean_absolute_difference_in_changes_between_members_as_percent_of_their_mean_size": 2.3}, "PBEsol against r²SCAN": {"on_each_member's_sign": {"agree": 2, "disagree": 0}, "on_each_pair's_order": {"agree": 1, "disagree": 0}, "mean_difference": 0.15, "mean_absolute_difference_as_percent_of_the_mean_size": 2.5, "mean_absolute_difference_in_changes_between_members_as_percent_of_their_mean_size": 3.7}, "RPBE against r²SCAN": {"on_each_member's_sign": {"agree": 2, "disagree": 0}, "on_each_pair's_order": {"agree": 1, "disagree": 0}, "mean_difference": -0.32, "mean_absolute_difference_as_percent_of_the_mean_size": 5.3, "mean_absolute_difference_in_changes_between_members_as_percent_of_their_mean_size": 0.9}}}]}